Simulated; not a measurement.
{"property": "capture of carriers at a defect's level", "host": "α-quartz SiO₂", "formula": "SiO2", "space_group": "P3_221", "defect": "C on a site of Si next to an interstitial H", "symbol": "C_Si–H_i", "level": "(0/-1)", "method": "Every value is calculated by DFT, and not measured, in our plane-wave PAW DFT code. Each is under its method's name: the screened hybrid HSE06; DD-r²SCAN, which is r²SCAN with a share of 1/ε∞ = 0.417 of unscreened exact exchange; the middle-range hybrid HISS; or plain r²SCAN, whose gap is too narrow. The cell has 144 sites, on r²SCAN's lattice, with one mean-value k-point and smooth cutoffs centred on 510 eV (HSE06 and HISS) and 540 eV (DD-r²SCAN and r²SCAN). Each charge's start came from a search of many sites, shapes and spins in r²SCAN and HSE06, on an earlier build. HSE06 relaxed those starts. To find two states that a downhill path joins, one charge's structure is then given the other charge and relaxed. Each method relaxed both states at those spins, and followed each along the line through the minima, with closed shells kept unpolarised. Lower electronic states were searched for at both minima's structures, and not at the other points. The points take a looser SCF tolerance than the default, which moved a test's energy by under 0.2 meV. Where the carrier leaves its orbital on the defect, the difference of the two curves is extended as a straight line. Levels have Kumagai and Oba's correction (Phys. Rev. B 89, 195205), and count from that method's own band edges. The ions beyond the cell are added, as a second vibration that a point charge displaces, to the relaxation energies, Huang–Rhys factors, light, barriers and cross-sections. Cross-sections follow Alkauskas, Yan and Van de Walle (Phys. Rev. B 90, 075202), on each method's anharmonic curves. All take HSE06's electron–phonon coupling with the bands within 26 meV of the edge, uncorrected for the cell's charge, and a point charge's Sommerfeld factor at HSE06's harmonic mean mass. That analysis is by our own code. There is no spin–orbit coupling, dispersion term, vibrational entropy or narrowing of the gap by vibrations.", "lab_check": {"result": "This kind missed most of the marks that were set before it was compared with measurements. Only its levels passed. The figures are HSE06's, mostly for Si, Ge and GaN, and no gate oxide or silicon nitride was checked.", "levels": "Passed in HSE06 and DD-r²SCAN, and missed in the other two. 55 of 57 were found, and missed by 0.13 eV on average (10% of the gap), and by up to 0.67. DD-r²SCAN's missed by 0.13, HISS's by 0.18 and r²SCAN's by 0.28. Differences within a host missed by 0.14 eV, which is 90% of their mean size, though those over 0.2 eV had the right sign in 93% of pairs. The only three in oxides (Ga₂O₃ and ZnO) were all about 0.4 eV too shallow (34 to 71% of their depth). HSE06's gaps of GaN and AlN are 8% too narrow, and the other hybrids' 5 to 16% too wide. Oxides' gaps may be further off.", "relaxation_energies": "Missed. 20 were too large by 0.17 eV on average (53% of the measured mean), as an offset and not a factor, and the other hybrids' were larger still. In GaN about 0.07 eV of that comes from how the measured ones are defined. Changes within a host were good to 28%, and those over 0.1 eV had the right sign in 96% of pairs. Ten phonon energies were 37% too low, largely as they leave out the ions beyond the cell.", "light": "Missed. All 16 energies were too low, by 0.45 eV on average (17%; DD-r²SCAN's missed by 12% and HISS's by 11%) and by up to 1.3 in ZnO, though changes over 0.2 eV within a host all had the right sign. Ten widths in GaN were within 11% on average, but their order was unreliable.", "cross_sections": "Missed badly. 30 of 44 got a value. The 16 that release under three times their relaxation energy were off by a median factor of 10, and by up to 10⁵. The other 14 were off by a median factor of about 6,000, and by up to 10¹⁰ or more, nearly all too low, as were all 7 at attractive centres.", "barriers": "Missed. The cross-sections' own had a value for only 11, which missed by 0.02 eV on average, or as much as their size. Of the 16 classical barriers on the curves, 8 were under 0.1 eV, and the rest were 0.12 to 2.3 eV. So a high barrier or a small cross-section here doesn't show that the real capture is slow."}, "known_error": "A random sample, of 69 levels of 25 defects, was repeated in HSE06 in a cell about twice as large, at one k-point. In gaps over 2 eV the levels moved by 0.3% of the gap on average, the relaxation energies by 1.5% of their mean and the barriers by 5% of theirs. In narrower gaps those were 1.3%, 7% and 27%, the last mostly in a few cases. Cross-sections typically moved under twofold, but at worst by over 10⁵ (in Ge). By the later, fuller set of those repeats, about one in nine distances between the minima, and one in seven Huang–Rhys factors, moved by 10% or more. Searching 26 crossings in all coordinates changed their barriers by about 20% of their mean, and lowered 5 by over 0.1 eV. In a small cell, VASP's HSE06 repeated 172 sums of the two relaxation energies to 0.3% of their mean in the wider gaps, and to 0.5% in the narrower. In one more it ended in another electronic state, and was 55% higher. A barrier that rests on an extended curve is rough. Searching 61 defects again, with three times the random moves, found a lower state at 7 of their 183 stable charges (4%).", "definitions": "Q is the mass-weighted distance along the straight line from the higher charge's minimum (x = 0) to the lower's (x = 1). A charge's relaxation energy is its energy at the other's structure above its own minimum. Its phonon energy is from the cell's curvature along Q about that minimum, and its Huang–Rhys factor counts the phonons in its relaxation. A barrier on the curves is the least classical energy at which the two states meet, with the carrier at its band's edge. Tunnelling or a crossing off the line can make a real activation energy far lower, and a repulsive centre's field adds to it. Marcus's is (released − λ)²/4λ, for the mean relaxation energy λ, where the two are within twofold. A capture is inverted if it releases more than the final charge's relaxation energy. Light's energies are vertical ones, between the level and that band's edge. They're given where they lie in the gap and both charges keep the carrier on the defect, and don't show that it glows. A width is at half height, for a Gaussian. It takes one vibration along the line for all those in the cell, and so is narrower than they would give wherever soft and stiff ones both take part. A cross-section is for direct capture by many phonons alone, into one final structure, and is the coefficient over √(3kT/m), with the density-of-states mass. It leaves out capture through excited or hydrogen-like states, other vibrations, Auger capture and light, so a real one can be far larger. The carrier is taken to be in its band, though many oxides trap holes by themselves. A host's atom between the sites, with an empty site beside it, has sometimes just swung aside by about 1 Å, with its bonds whole. A small v is a vacancy.", "notes_with_values_in_HSE06_unless_they_name_another_method": ["Some of these results are doubtful; see the notes after them."], "band_gap_eV": {"HSE06": 7.82, "DD-r²SCAN": 10.58, "HISS": 8.97, "r²SCAN": 6.61}, "level_above_valence_band_eV": {"HSE06": 4.59, "DD-r²SCAN": 6.44, "HISS": 5.32, "r²SCAN": 3.73}, "distance_between_the_minima_u½Å": {"HSE06": 2.4, "DD-r²SCAN": 2.48, "HISS": 2.49, "r²SCAN": 2.46}, "longest_move_of_an_atom_Å": {"HSE06": 0.51, "DD-r²SCAN": 0.58, "HISS": 0.55, "r²SCAN": 0.49}, "part_of_each_relaxation_energy_from_ions_beyond_the_cell_eV": 0.33, "states": [{"charge": 0, "net_spin_μB": 1, "structure_in_HSE06": "One C lies 0.51 Å from a 4-fold site of Si, with 3 O at 1.34 to 1.35 Å and 1 H at 1.67 Å. One H lies between the sites, with 1 O at 0.99 Å. Those two atoms are 1.67 Å apart.", "relaxation_energy_eV": {"HSE06": 2.29, "DD-r²SCAN": 2.53, "HISS": 2.53, "r²SCAN": 2.1}, "phonon_energy_meV": {"HSE06": 116, "DD-r²SCAN": 131, "HISS": 124, "r²SCAN": 108}, "Huang_Rhys_factor": {"HSE06": 20.0, "DD-r²SCAN": 19.0, "HISS": 20.0, "r²SCAN": 19.0}}, {"charge": -1, "net_spin_μB": 0, "structure_in_HSE06": "One C lies 0.42 Å from a 4-fold site of Si, with 1 H at 1.09 Å and 3 O at 1.39 to 1.40 Å. One H lies between the sites, with 1 C at 1.09 Å and 1 O at 1.65 Å. Those two atoms are 1.09 Å apart.", "relaxation_energy_eV": {"HSE06": 2.99, "DD-r²SCAN": 3.28, "HISS": 3.24, "r²SCAN": 2.87}, "phonon_energy_meV": {"HSE06": 98, "DD-r²SCAN": 107, "HISS": 103, "r²SCAN": 92}, "Huang_Rhys_factor": {"HSE06": 30.0, "DD-r²SCAN": 30.0, "HISS": 31.0, "r²SCAN": 30.0}}], "electron_capture": {"reaction": "C_Si–H_i(0) + e⁻ → C_Si–H_i(-1)", "centre": "neutral", "energy_released_eV": {"HSE06": 3.23, "DD-r²SCAN": 4.14, "HISS": 3.65, "r²SCAN": 2.87}, "barrier_on_the_curves_eV": {"HSE06": 0.02, "HISS": 0.05, "r²SCAN": 0.0}, "Marcus's_barrier_eV": {"HSE06": 0.03, "DD-r²SCAN": 0.13, "HISS": 0.05, "r²SCAN": 0.02}, "emitted_light_eV": {"HSE06": 0.24, "DD-r²SCAN": 0.87, "HISS": 0.41}, "absorbed_light_that_frees_the_carrier_eV": {"HSE06": 5.53, "DD-r²SCAN": 6.68, "HISS": 6.17, "r²SCAN": 4.98}, "direct_multiphonon_cross_section_at_300_K_cm²": {"HSE06": 1.1e-14, "DD-r²SCAN": 7.6e-16, "HISS": 7.1e-15, "r²SCAN": 1.6e-14}, "its_range_among_the_hybrids_in_decades": 1.2, "in_HSE06": {"coupling_eV_per_u½Å": 0.046, "coupling_taken_at": "C_Si–H_i(-1)", "Sommerfeld_factor_at_300_K": 1.0, "coefficient_at_300_K_cm³_per_s": 1.8e-07, "cross_section_cm²": {"150 K": 1.5e-14, "450 K": 8.6e-15}, "its_activation_energy_near_300_K_eV": -0.01}}, "hole_capture": {"reaction": "C_Si–H_i(-1) + h⁺ → C_Si–H_i(0)", "centre": "attractive", "energy_released_eV": {"HSE06": 4.59, "DD-r²SCAN": 6.44, "HISS": 5.32, "r²SCAN": 3.73}, "barrier_on_the_curves_eV": {"HSE06": "not found, as too few points count", "DD-r²SCAN": "not found, as too few points count", "HISS": "not found, as too few points count"}, "Marcus's_barrier_eV": {"HSE06": 0.36, "DD-r²SCAN": 1.07, "HISS": 0.52, "r²SCAN": 0.16}, "emitted_light_eV": {"HSE06": 2.3, "DD-r²SCAN": 3.9, "HISS": 2.8, "r²SCAN": 1.63}, "its_width_at_0_K_eV": {"HSE06": 0.63, "DD-r²SCAN": 0.58, "HISS": 0.6, "r²SCAN": 0.62}, "absorbed_light_that_frees_the_carrier_eV": {"HSE06": 7.58, "DD-r²SCAN": 9.71, "HISS": 8.57, "r²SCAN": 6.6}, "doubts_on_the_cross_section": "An attractive centre often captures much faster through its hydrogen-like states.", "direct_multiphonon_cross_section_at_300_K_cm²": {"r²SCAN": 1.6e-17}, "in_HSE06": {"coupling_eV_per_u½Å": 0.047, "coupling_taken_at": "C_Si–H_i(0)", "Sommerfeld_factor_at_300_K": 63.0}}, "agreement_between_methods": {"the_level_lies": {"in the gap's upper half": "HSE06, DD-r²SCAN, HISS and r²SCAN"}, "the_electron's_capture_is": {"inverted": "HSE06, DD-r²SCAN, HISS and r²SCAN"}, "the_hole's_capture_is": {"inverted": "HSE06, DD-r²SCAN, HISS and r²SCAN"}, "range_of_λ_among_the_hybrids_as_percent_of_its_mean": 9}, "atoms_in_HSE06": {"orbital_that_takes_the_carrier": "By Löwdin's projections at x = 0.4 and one k-point, which can make like atoms differ, it has 36% on C1 (mostly p), 21% on O1 (mostly p), 9% on O2 (mostly p), 9% on O3 (mostly p), 8% on O4 (mostly p) and 8% on H1 (mostly s), and 0% on the half of the atoms that is furthest from the defect.", "bonds_and_near_distances_that_change_most_Å_from_0_to_-1": ["O1–H1 0.985 → 1.650", "C1–H1 1.672 → 1.091", "O1–Si1 1.599 → 1.538", "O4–C1 1.351 → 1.399", "O3–C1 1.351 → 1.398", "O2–C1 1.345 → 1.390"], "columns": "atom | place at x = 0, in Å from the defect's middle | move to x = 1, in Å | moments at x = 0 and 1, in μB | Bader charges likewise", "nearest_atoms": ["C1 | -0.51 -0.29 0.59 | 0.06 0.06 -0.04 | 0.45 0.00 | 1.80 1.56", "H1 | 0.51 0.29 -0.59 | -0.34 -0.09 0.36 | 0.06 0.00 | 0.58 0.26", "O1 | 1.10 0.53 -1.34 | -0.06 -0.05 -0.26 | 0.08 0.00 | -1.45 -1.60", "O2 | -1.28 0.74 0.98 | -0.06 -0.04 0.10 | 0.12 0.00 | -1.42 -1.45", "O3 | 0.39 -0.68 1.52 | -0.03 0.00 0.07 | 0.11 0.00 | -1.43 -1.46", "O4 | -1.21 -1.25 -0.05 | 0.00 -0.02 0.05 | 0.11 0.00 | -1.43 -1.44", "Si1 | 1.33 2.08 -1.69 | -0.01 -0.09 -0.07 | 0.01 0.00 | 3.34 3.31", "O5 | 2.81 2.15 -2.28 | 0.02 0.14 0.00 | 0.00 0.00 | -1.68 -1.69"]}, "curves_in_HSE06": {"columns": "x | Q in u½Å | the cell's energy in eV above its own minimum, of C_Si–H_i(0) | of C_Si–H_i(-1). Brackets mark a point that the curve leaves out, as one charge's electrons are changing their state there or before it, and a dash one that wasn't obtained.", "points": ["-0.40 | -0.95 | 2.663 | 6.551", "-0.32 | -0.75 | 1.447 | 5.168", "-0.22 | -0.54 | 0.622 | 4.109", "-0.17 | -0.40 | 0.316 | 3.630", "0.00 | 0.00 | 0.000 | 2.657", "0.20 | 0.48 | 0.240 | 1.899", "0.40 | 0.96 | 0.688 | 1.262", "0.60 | 1.44 | 1.123 | 0.677", "0.80 | 1.92 | 1.507 | 0.206", "1.00 | 2.40 | 1.963 | 0.000", "1.17 | 2.81 | 2.634 | 0.231", "1.27 | 3.05 | 3.240 | 0.635", "1.39 | 3.32 | (4.244) | 1.447", "1.49 | 3.57 | (5.587) | 2.658"]}, "host_crystal": {"primitive_cell_Å": ["4.9192 0.0000 0.0000", "-2.4596 4.2602 0.0000", "0.0000 0.0000 5.4160"], "supercell_matrix": [[-2, 1, 0], [-2, -3, 0], [2, 1, 2]], "nearest_image_Å": 13, "means_over_directions_in_r²SCAN": {"optical_permittivity": 2.4, "static_permittivity": 4.5, "mean_longitudinal_optical_phonon_meV": 124}, "masses_of_one_band_and_valley_in_HSE06": {"electron": {"density_of_states": 0.49, "harmonic_mean": 0.49}, "hole": {"density_of_states": 4.2, "harmonic_mean": 3.0}}}, "notes_on_the_results": {"notes_with_values_in_HSE06_unless_they_name_another_method": ["This C_Si–H_i(0) lies 0.24 eV above the lowest that was found at that charge, and so is metastable. The level between the two charges' lowest states is at 4.83 eV from the valence band's edge.", "C_Si–H_i(0) is never the lowest charge (a negative U), by at least 0.13 eV: +1 and -1 are equal at 4.96 eV from the valence band's edge.", "In DD-r²SCAN and HISS the carrier moves to other atoms on the way to the valence band, and the curves follow it. Its first orbital might give a lower barrier.", "A level that involves a strongly relaxed state can depend on the cell. "]}, "run_times": ["HSE06 relaxation and search for lower electronic states in our DFT code, 4 runs (145 atoms): 17 to 24 s each on one H100.", "HSE06 in our DFT code: both charges' relaxations, the points of both curves, and the searches for lower electronic states (145 atoms): 142 s on one H100.", "HSE06 relaxation of the perfect supercell, and band edges in the primitive cell, in our DFT code (144 atoms): 15 s on one H200.", "HSE06 electron–phonon couplings with the band edges in our DFT code (145 atoms): 123 s on one H100.", "DD-r²SCAN in our DFT code: both charges' relaxations, the points of both curves, and the searches for lower electronic states (145 atoms): 213 s on one H100.", "DD-r²SCAN relaxation of the perfect supercell, and band edges in the primitive cell, in our DFT code (144 atoms): 14 s on one H200.", "HISS in our DFT code: both charges' relaxations, the points of both curves, and the searches for lower electronic states (145 atoms): 195 s on one H100.", "HISS relaxation of the perfect supercell, and band edges in the primitive cell, in our DFT code (144 atoms): 24 s on one H200.", "r²SCAN in our DFT code: both charges' relaxations, the points of both curves, and the searches for lower electronic states (145 atoms): 599 s on 32 vCPUs (AMD EPYC 9755).", "r²SCAN relaxation of the perfect supercell, and band edges in the primitive cell, in our DFT code (144 atoms): 10 s on 32 vCPUs (AMD EPYC)."]}